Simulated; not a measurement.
{"material": "In(101) on YF₃(001) (β-YF₃ structure)", "family": "metal films on oxides and halides", "design": {"metal": "In(101)", "substrate": "YF3(001)"}, "interface": "In(101) on YF₃(001) (β-YF₃ structure)", "metal_structure": "body-centred tetragonal", "model": "A clean film on a clean face, at 0 K. It is strained to a common cell with at least six of its atoms to a layer, and never to a smaller one or a multiple of that, even where the two lattices match, so it usually meets the face at many different sites. The work of adhesion is the work to part them, or twice the metal's surface energy if that is less. The contact angle follows from it by the Young–Dupré equation.", "method": "r²SCAN+rVV10 with PAW at 450 eV, in the DFT code. The learned potential PET-MAD searched for the face's reconstruction and the film's placing, and DFT relaxed the lowest that it found, with the ceramic's lower half held and the film's outer layers rigid. There is no dipole correction. Each material's crystal and surface energy, and an insulator's band edges, were calculated once beforehand, and aren't among this design's timed runs.", "check_against_measurements": {"summary": "The work of adhesion was compared with published wetting, mostly read at second hand (Harding 1970, Ogino 1973, Li 1992, Gladkikh 2015, and others). Nearly all is of liquid drops, whose works were divided by 0.78, the median ratio of the liquids' measured tensions to the calculated surface energies. On 46 pairs, changes were 0.73 J/m² off, against 0.84 for predicting none, but changes of substrate alone were no better than predicting none, and Fe, Co and Ni on silica came out about 1 J/m² too low. So the least change is supported only for a change of metal. A single contact angle, fitted to all pairs, does better, at 0.60. Pairs that reacted in the laboratory were left out, though some are allowed here, such as Ti on MgO. The angle was not scored, and the height and the barrier are unchecked. Three pairs that were found later, on Y₂O₃ and BaTiO₃, were missed by 0.4 to 0.6 J/m², and leave those figures nearly as they are. Only 16 of the listed crystals were compared, so the rest are unchecked, as are films of Sb, Bi and compounds.", "properties": {"work of adhesion": {"bar": "missed, with an error in a change of 0.73 J/m² where at most 0.45 was allowed, and 73% of signs right where 80% were needed", "least_change_taken_as_resolved": "0.8 J/m²"}}, "failed": {"a work of adhesion's change between two substrates": "an error in a change of 0.68 J/m², against a bar of 0.45 and 0.60 for predicting no change"}}, "known_limit": "The work to part is the strained film's, while the metal's surface energy is the unstrained one. The contact angle, the cap on the work of adhesion and any interface energy therefore mix the two, and may be biased where the strain changes the film's area by over 5%, as it does in this cell. The size of that bias wasn't calculated.", "work_of_adhesion_J_per_m2": 0.42, "work_to_part_J_per_m2": 0.42, "work_to_part_before_sides_relax_J_per_m2": 0.56, "work_to_part_by_PET_MAD_J_per_m2": 0.29, "given_back_as_sides_relax_J_per_m2": {"film": 0.06, "ceramic": 0.09}, "contact_angle_degrees": 101, "metal_surface_energy_J_per_m2": 0.52, "ceramic_surface_energy_mean_of_both_faces_J_per_m2": 1.05, "first_layer_above_highest_ceramic_atom_angstrom": 2.47, "first_layer_to_nearest_ceramic_atom": {"In–F": {"least_angstrom": 2.49, "mean_angstrom": 3.06, "film_atoms": 13, "film_atoms_near_the_least": 6, "near_means_within_angstrom": 0.35}, "In–Y": {"least_angstrom": 3.36, "mean_angstrom": 3.81, "film_atoms": 13, "film_atoms_near_the_least": 3, "near_means_within_angstrom": 0.35}}, "in_the_top_angstrom_of_a_cell_of_the_bare_face": "3 F and 1 Y", "area_angstrom2": 130.6, "film_principal_strains": [0.0412, 0.0155], "angle_as_laid_between_film_shortest_in_plane_bond_and_face_shortest_repeat_degrees": 53.3, "k_mesh": [3, 2, 1], "electron_barrier_with_HSE06_edges_eV": 3.92, "ceramic_HSE06_gap_on_its_mesh_eV": 10.32, "barrier_range_over_the_middle_atoms_eV": 1.1, "barrier_definition": "The bulk's HSE06 conduction edge, lined up on the electrostatic potential at the slab's middle atoms, less the slab's r²SCAN+rVV10 Fermi level. The range is the span of those atoms' line-ups. That span is between single sites of a thin, relaxed slab, and isn't the mean's error. In 173 test designs the innermost atoms alone moved the mean by at most about 0.25 eV.", "bulk_HSE06_and_r2SCAN_edges_seconds_on_16_CPUs": 31, "crystals": ["YF₃ is indexed in Pnma, with a = 6.364 Å, b = 6.838 Å, c = 4.347 Å, as DFT relaxed it. It started from the Crystallography Open Database's entry 4124705, which PET-MAD relaxed first."], "structure_relaxed_by_PET_MAD": {"cell_angstrom": [[6.364, 6.838, 0.0], [-12.729, 6.838, 0.0], [0.0, 0.0, 29.637]], "elements": ["F", "F", "F", "F", "F", "F", "F", "F", "F", "Y", "Y", "Y", "Y", "Y", "Y", "F", "F", "F", "F", "F", "F", "F", "F", "F", "F", "F", "F", "F", "F", "F", "F", "F", "F", "Y", "Y", "Y", "Y", "Y", "Y", "F", "F", "F", "F", "F", "F", "F", "F", "F", "F", "F", "F", "F", "F", "F", "F", "F", "F", "Y", "Y", "Y", "Y", "Y", "Y", "F", "F", "F", "F", "F", "F", "F", "F", "F", "F", "F", "F", "F", "F", "F", "F", "F", "F", "Y", "Y", "Y", "Y", "Y", "Y", "F", "F", "F", "F", "F", "F", "F", "F", "F", "In", "In", "In", "In", "In", "In", "In", "In", "In", "In", "In", "In", "In", "In", "In", "In", "In", "In", "In", "In", "In", "In", "In", "In", "In", "In", "In", "In", "In", "In", "In", "In", "In", "In", "In", "In", "In", "In", "In", "In", "In", "In", "In", "In", "In", "In", "In", "In", "In", "In", "In", "In"], "positions_angstrom": [[-3.843, 10.023, 5.501], [2.521, 3.184, 5.501], [-3.843, 3.184, 5.501], [-3.842, 7.071, 5.5], [-10.207, 7.071, 5.5], [2.522, 7.071, 5.5], [-6.093, 11.967, 6.167], [0.271, 5.128, 6.167], [-6.093, 5.128, 6.167], [-2.383, 8.547, 6.3], [-8.748, 8.547, 6.3], [-2.383, 1.709, 6.3], [-3.988, 11.966, 6.665], [2.376, 5.128, 6.665], [-3.988, 5.128, 6.665], [-0.283, 8.548, 6.825], [-6.647, 8.548, 6.825], [-0.283, 1.709, 6.825], [-2.026, 10.697, 6.897], [-8.39, 10.697, 6.897], [-2.026, 3.858, 6.897], [-8.39, 6.398, 6.897], [4.338, 6.398, 6.897], [-2.026, 6.398, 6.897], [-5.208, 10.618, 8.04], [1.156, 3.779, 8.04], [-5.208, 3.779, 8.04], [-11.573, 6.478, 8.039], [1.156, 6.478, 8.039], [-5.208, 6.478, 8.039], [-3.347, 8.548, 8.199], [-9.711, 8.548, 8.199], [3.018, 8.548, 8.199], [-7.102, 5.129, 8.245], [-7.102, 11.967, 8.245], [-0.738, 5.129, 8.245], [-5.532, 8.548, 8.853], [0.832, 1.71, 8.853], [0.832, 8.548, 8.853], [-9.408, 5.129, 8.955], [3.321, 5.129, 8.955], [-3.043, 5.129, 8.955], [-1.056, 9.826, 9.094], [-7.421, 9.826, 9.094], [-1.056, 2.987, 9.094], [-1.056, 7.271, 9.094], [-7.421, 7.271, 9.094], [5.308, 7.271, 9.094], [-4.209, 9.829, 10.275], [2.157, 2.989, 10.27], [-4.207, 2.99, 10.271], [-4.212, 7.272, 10.276], [-10.576, 7.27, 10.272], [2.163, 7.267, 10.267], [-6.133, 11.961, 10.444], [0.239, 5.133, 10.435], [-6.135, 5.13, 10.442], [-2.343, 8.549, 10.534], [-8.71, 8.547, 10.532], [-2.346, 1.71, 10.534], [-3.912, 11.972, 11.031], [2.463, 5.129, 11.027], [-3.913, 5.131, 11.035], [-0.132, 8.549, 11.177], [-6.501, 8.551, 11.164], [-0.144, 1.712, 11.178], [-2.041, 10.668, 11.352], [-8.401, 10.666, 11.347], [-2.043, 3.828, 11.355], [-8.407, 6.429, 11.35], [4.329, 6.428, 11.368], [-2.038, 6.429, 11.324], [-5.085, 10.723, 12.544], [1.271, 3.878, 12.532], [-5.102, 3.874, 12.533], [-11.486, 6.392, 12.536], [1.282, 6.382, 12.532], [-5.114, 6.387, 12.542], [-3.358, 8.545, 12.554], [-9.737, 8.551, 12.548], [3.005, 8.541, 12.551], [-7.075, 5.124, 12.648], [-7.072, 11.951, 12.659], [-0.703, 5.145, 12.624], [-5.455, 8.56, 13.082], [0.904, 1.718, 13.102], [0.912, 8.546, 13.104], [-9.108, 5.13, 13.491], [3.62, 5.097, 13.498], [-2.74, 5.18, 13.47], [-0.705, 9.971, 13.756], [-7.064, 9.972, 13.735], [-0.698, 3.17, 13.762], [-0.709, 7.114, 13.714], [-7.099, 7.144, 13.727], [5.647, 7.122, 13.789], [-3.161, 11.927, 15.784], [-4.469, 8.519, 16.296], [0.371, 11.995, 16.481], [-4.333, 15.226, 16.183], [-6.237, 11.479, 16.482], [-7.67, 7.836, 16.117], [-8.048, 14.144, 16.119], [-9.645, 11.377, 15.687], [-10.413, 16.218, 16.203], [-12.058, 13.436, 16.329], [-13.409, 10.422, 16.356], [-1.371, 9.2, 16.236], [-15.66, 12.578, 15.715], [-3.184, 9.902, 18.876], [-4.473, 6.707, 18.871], [0.264, 10.187, 18.919], [-4.769, 12.764, 18.842], [-6.498, 9.37, 18.828], [-1.513, 13.018, 18.911], [-8.363, 12.076, 18.856], [-9.77, 9.024, 18.895], [-10.293, 14.598, 18.885], [-11.763, 11.512, 18.894], [-6.833, 15.196, 18.865], [-13.917, 13.978, 18.846], [-9.042, 17.72, 18.851], [-1.445, 11.082, 21.437], [-2.914, 7.925, 21.437], [1.982, 11.608, 21.437], [-3.403, 13.712, 21.437], [-4.872, 10.556, 21.437], [-6.341, 7.399, 21.437], [-6.83, 13.186, 21.437], [-8.299, 10.03, 21.437], [-8.789, 15.816, 21.437], [-10.257, 12.66, 21.437], [-11.726, 9.504, 21.437], [-12.216, 15.29, 21.437], [-13.684, 12.134, 21.437], [-3.399, 11.664, 24.137], [-4.868, 8.508, 24.137], [0.028, 12.19, 24.137], [-5.357, 14.294, 24.137], [-6.826, 11.138, 24.137], [-8.294, 7.982, 24.137], [-8.784, 13.768, 24.137], [-10.253, 10.612, 24.137], [-10.742, 16.398, 24.137], [-12.211, 13.242, 24.137], [-7.315, 16.924, 24.137], [-1.44, 9.034, 24.137], [-15.638, 12.716, 24.137]]}, "structure_relaxed_by_DFT": {"cell_angstrom": [[6.364, 6.838, 0.0], [-12.729, 6.838, 0.0], [0.0, 0.0, 29.637]], "elements": ["F", "F", "F", "F", "F", "F", "F", "F", "F", "Y", "Y", "Y", "Y", "Y", "Y", "F", "F", "F", "F", "F", "F", "F", "F", "F", "F", "F", "F", "F", "F", "F", "F", "F", "F", "Y", "Y", "Y", "Y", "Y", "Y", "F", "F", "F", "F", "F", "F", "F", "F", "F", "F", "F", "F", "F", "F", "F", "F", "F", "F", "Y", "Y", "Y", "Y", "Y", "Y", "F", "F", "F", "F", "F", "F", "F", "F", "F", "F", "F", "F", "F", "F", "F", "F", "F", "F", "Y", "Y", "Y", "Y", "Y", "Y", "F", "F", "F", "F", "F", "F", "F", "F", "F", "In", "In", "In", "In", "In", "In", "In", "In", "In", "In", "In", "In", "In", "In", "In", "In", "In", "In", "In", "In", "In", "In", "In", "In", "In", "In", "In", "In", "In", "In", "In", "In", "In", "In", "In", "In", "In", "In", "In", "In", "In", "In", "In", "In", "In", "In", "In", "In", "In", "In", "In", "In"], "positions_angstrom": [[-3.843, 10.023, 5.501], [2.521, 3.184, 5.501], [-3.843, 3.184, 5.501], [-3.842, 7.071, 5.5], [-10.207, 7.071, 5.5], [2.522, 7.071, 5.5], [-6.093, 11.967, 6.167], [0.271, 5.128, 6.167], [-6.093, 5.128, 6.167], [-2.383, 8.547, 6.3], [-8.748, 8.547, 6.3], [-2.383, 1.709, 6.3], [-3.988, 11.966, 6.665], [2.376, 5.128, 6.665], [-3.988, 5.128, 6.665], [-0.283, 8.548, 6.825], [-6.647, 8.548, 6.825], [-0.283, 1.709, 6.825], [-2.026, 10.697, 6.897], [-8.39, 10.697, 6.897], [-2.026, 3.858, 6.897], [-8.39, 6.398, 6.897], [4.338, 6.398, 6.897], [-2.026, 6.398, 6.897], [-5.208, 10.618, 8.04], [1.156, 3.779, 8.04], [-5.208, 3.779, 8.04], [-11.573, 6.478, 8.039], [1.156, 6.478, 8.039], [-5.208, 6.478, 8.039], [-3.347, 8.548, 8.199], [-9.711, 8.548, 8.199], [3.018, 8.548, 8.199], [-7.102, 5.129, 8.245], [-7.102, 11.967, 8.245], [-0.738, 5.129, 8.245], [-5.532, 8.548, 8.853], [0.832, 1.71, 8.853], [0.832, 8.548, 8.853], [-9.408, 5.129, 8.955], [3.321, 5.129, 8.955], [-3.043, 5.129, 8.955], [-1.056, 9.826, 9.094], [-7.421, 9.826, 9.094], [-1.056, 2.987, 9.094], [-1.056, 7.271, 9.094], [-7.421, 7.271, 9.094], [5.308, 7.271, 9.094], [-4.205, 9.834, 10.257], [2.153, 2.991, 10.255], [-4.209, 2.992, 10.25], [-4.211, 7.266, 10.256], [-10.575, 7.264, 10.259], [2.157, 7.257, 10.25], [-6.115, 11.966, 10.409], [0.249, 5.125, 10.404], [-6.119, 5.131, 10.406], [-2.346, 8.548, 10.534], [-8.712, 8.546, 10.535], [-2.355, 1.706, 10.531], [-3.887, 11.968, 11.091], [2.477, 5.124, 11.083], [-3.898, 5.128, 11.081], [-0.118, 8.545, 11.134], [-6.483, 8.547, 11.11], [-0.134, 1.708, 11.13], [-2.015, 10.662, 11.287], [-8.381, 10.663, 11.263], [-2.029, 3.817, 11.29], [-8.381, 6.434, 11.281], [4.341, 6.431, 11.298], [-2.019, 6.427, 11.257], [-5.122, 10.708, 12.519], [1.235, 3.866, 12.514], [-5.135, 3.862, 12.507], [-11.508, 6.389, 12.517], [1.246, 6.384, 12.513], [-5.132, 6.384, 12.517], [-3.39, 8.54, 12.506], [-9.772, 8.552, 12.513], [2.961, 8.537, 12.506], [-7.094, 5.129, 12.63], [-7.092, 11.951, 12.62], [-0.728, 5.136, 12.596], [-5.493, 8.545, 13.071], [0.859, 1.705, 13.084], [0.869, 8.541, 13.102], [-9.212, 5.136, 13.273], [3.528, 5.071, 13.285], [-2.828, 5.172, 13.28], [-0.787, 9.949, 13.629], [-7.166, 9.924, 13.57], [-0.781, 3.135, 13.631], [-0.795, 7.13, 13.597], [-7.162, 7.154, 13.604], [5.557, 7.134, 13.635], [-3.224, 11.982, 15.741], [-4.597, 8.698, 16.302], [0.117, 12.252, 16.3], [-4.866, 14.879, 16.345], [-6.452, 11.453, 16.316], [-8.0, 8.289, 16.08], [-8.366, 14.154, 16.026], [-9.7, 11.131, 15.596], [-10.587, 16.457, 16.207], [-11.938, 13.384, 16.291], [-13.499, 10.437, 16.301], [-1.384, 9.106, 16.168], [-15.728, 12.7, 15.68], [-3.055, 9.94, 18.747], [-4.472, 6.689, 18.719], [0.309, 10.29, 18.738], [-4.88, 12.599, 18.715], [-6.446, 9.379, 18.754], [-1.606, 13.036, 18.74], [-8.45, 12.031, 18.707], [-9.768, 8.943, 18.793], [-10.327, 14.622, 18.765], [-11.72, 11.418, 18.742], [-6.933, 15.122, 18.749], [-13.914, 13.936, 18.689], [-8.999, 17.767, 18.74], [-1.424, 11.085, 21.26], [-2.893, 7.929, 21.26], [2.003, 11.611, 21.26], [-3.382, 13.715, 21.26], [-4.851, 10.559, 21.26], [-6.32, 7.403, 21.26], [-6.809, 13.189, 21.26], [-8.278, 10.033, 21.26], [-8.768, 15.819, 21.26], [-10.236, 12.663, 21.26], [-11.705, 9.507, 21.26], [-12.194, 15.293, 21.26], [-13.663, 12.137, 21.26], [-3.378, 11.667, 23.959], [-4.846, 8.511, 23.959], [0.049, 12.193, 23.959], [-5.336, 14.298, 23.959], [-6.805, 11.141, 23.959], [-8.273, 7.985, 23.959], [-8.763, 13.771, 23.959], [-10.232, 10.615, 23.959], [-10.721, 16.402, 23.959], [-12.19, 13.245, 23.959], [-7.294, 16.928, 23.959], [-1.419, 9.037, 23.959], [-15.617, 12.719, 23.959]]}, "run_times": ["search of a film's placings with PET-MAD (148 atoms): 140 s on 16 vCPUs (AMD EPYC).", "r²SCAN+rVV10 relaxation of a slab, 5 runs (52 to 148 atoms): 43 to 579 s each on 16 vCPUs (AMD EPYC, Intel Xeon).", "r²SCAN+rVV10 levels of a slab (148 atoms): 108 s on 16 vCPUs (AMD EPYC)."]}